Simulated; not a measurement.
{"formula": "BaY3Ru", "space_group": "Pmma", "property": "Bader charges", "method": {"name": "r²SCAN, with Bader's analysis of the density", "program": "our DFT code", "known_error": "In our tests on over 100 crystals, our DFT code's and VASP's mean charges of an element differed by 0.01 e in the median, and by about 0.3 e at most, in perchlorates, where our DFT code's match a calculation with all the electrons."}, "notes": ["Sites are numbered by element in the order of the structure's list, and are given only where an element's atoms differ by 0.05 e or more.", "A Bader charge is not an oxidation state: in a salt it's usually smaller, and in an alloy it also counts how the atoms share the space.", "Our own script averages the atoms' charges, and gives any maximum of the density on a bond between two like atoms of a non-metal or metalloid to those atoms.", "Electrons between the atoms, as in an electride, count as an atom's unless the density has a maximum there.", "The remaining notes are on the crystal's structure and ground state.", "r²SCAN can give a metal moments that are too large, or that the real one lacks, and can choose the wrong order."], "caution": "The crystal's structure or ground state is in some doubt; see the notes after the results.", "values": {"mean_charges_e": {"Ba": 0.63, "Y": 0.69, "Ru": -2.68}, "charges_of_unlike_sites_e": {"Y1": 0.75, "Y2": 0.65}, "mean_basin_volumes_Å3": {"Ba": 37.4, "Y": 31.1, "Ru": 38.3}}, "structure": {"cell": {"a": 6.264, "b": 7.982, "c": 6.767}, "sites": [["Ba", "2e", 0.25, 0, 0.311], ["Y", "2f", 0.25, 0.5, 0.3371], ["Y", "4k", 0.25, 0.265, 0.826], ["Ru", "2b", 0, 0.5, 0]], "relaxed_in": "r²SCAN", "starting_structure": "a calculated one from the Open Quantum Materials Database"}, "ground_state": {"method": "r²SCAN", "program": "our DFT code", "energy_above_hull_meV_per_atom": 54, "magnetic_order": "ferromagnetic", "kind_of_order_is_decided_in_this_method": false}, "notes_on_the_results": {"notes": ["The remaining notes are on the crystal's structure and ground state.", "The magnetic order is undecided, since a rougher run with opposed spins, which are slight within the atomic spheres, ended near or below parallel spins and wasn't followed up."]}, "run_times": {"this_property": ["Our DFT code, r²SCAN single point with Bader charges, 2 runs (10 atoms, 280 k-points, spin-polarised): 56 to 57 s each on 16 vCPUs (AMD EPYC)."]}}